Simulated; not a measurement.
{"formula": "V3MoGa2C2", "space_group": "P3m1", "property": "magnetic ground state among collinear orders", "method": {"name": "r²SCAN", "program": "dft", "known_error": "On metals of V to Ni other than oxides and halides in our tests, it told rightly whether a magnet has a net moment or is an antiferromagnet in 82 of 96, made strong magnets' net moments 14% too large on average, and gave moments to 13 of 22 that have no magnetic order. Its competing phases and elements may have used any of our builds. Put on one zero, their energies agreed within 0.13 meV per atom in nine of ten, but about one magnetic run in fifty ended in another state."}, "notes": ["The moments are spins alone, and a site's is that within a sphere whose radius is about 0.4 of its atom's shortest bond.", "A label such as V1 counts that element's sites, in the structure's order.", "The polarisation is averaged over about 0.1 eV.", "Moments that are too large can reverse the polarisation's sign, as they do in iron.", "In our tests r²SCAN made most magnetic metals' net moments too large, a few by over half. A weak moment can be several times too large, and even a large one may not be real."], "caution": "Some of these results are doubtful; see the notes after them.", "structure": {"cell": {"a": 2.955, "c": 12.846}, "sites": [["V", "1a", 0, 0, 0], ["V", "1a", 0, 0, 0.3232], ["V", "1b", "1/3", "2/3", 0.4919], ["Mo", "1b", "1/3", "2/3", 0.8211], ["Ga", "1a", 0, 0, 0.6533], ["Ga", "1b", "1/3", "2/3", 0.1614], ["C", "1c", "2/3", "1/3", 0.4075], ["C", "1c", "2/3", "1/3", 0.9174]], "relaxed_in": "r²SCAN", "starting_structure": "a calculated one from the Open Quantum Materials Database"}, "values": {"magnetic_order": "ferromagnetic", "kind_of_order_is_decided_in_this_method": false, "net_moment_μB_per_formula_unit": 0.34, "magnetisation_T": 0.041, "site_moments_μB": {"V1": 0.26, "Mo": 0.05}, "spin_polarisation_at_fermi_level_percent": 7, "list_of_orders": [{"order": "parallel spins", "energy_meV_per_magnetic_atom": 0}, {"order": "no moments", "energy_meV_per_magnetic_atom": 4.4}]}, "ground_state": {"method": "r²SCAN", "program": "dft", "energy_above_hull_meV_per_atom": 25}, "notes_on_the_results": {"notes": ["By their coarse meshes of k-points, the list's energies can be several meV off.", "The magnetic order is undecided, since the lowest states are too close to rank with confidence. One of them has no moments, and the values are for another. DFT often gives a metal weak moments that the real one lacks, so this one's may not be real.", "This is the lowest state found from six collinear starts. The list's distances and energies, per magnetic atom, are from rougher runs with fewer k-points, on the structure relaxed from parallel spins. With the full k-points, and relaxed only where that promised a gain, the best other state lies 3.4 meV per magnetic atom higher. The atoms that count as magnetic here are 1/3 of the V."]}}